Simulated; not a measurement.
{"formula": "PbTiO3", "space_group": "P4mm", "property": "a dopant's or impurity's charge states, levels and formation energy", "of": {"defect": "In on Pb's site"}, "series": ["Guests on Pb's site in PbTiO3 (P4mm)", "In on Pb's site in different crystals"], "results": {"r²SCAN": {"method": {"name": "r²SCAN supercell at one k-point, searched from several starting structures in PBEsol, corrected for its size, and set against HSE06's band edges, with the energies of the states that are stable or nearly so from a larger supercell of 115 atoms", "program": "VASP 6.6.1 for the supercells and the alignment of the band edges, and our DFT code for the host's permittivities, gap in HSE06 and competing phases, with our own scripts for the search, the relaxations and the size correction", "known_error": "As it's run here, 23 levels of single acceptors were 0.20 eV from measured ones on average, or 48% of their mean depth, and mostly too deep. It gave no value for 1 more, which may be the harder ones. The tests of the method as it's run here weren't blind: the calculation, and our rules for which values count, were refined after results on those cases had been seen, though nothing was fitted to them. With earlier builds and no larger supercell, a blind test missed our pass mark on 15 acceptors, whose depths were 0.20 eV from measured ones on average (75% of the mean depth), and mostly too large. Formation energies were checked only for 8 interstitial 3d metals in Si, and were 0.43 eV (16%) from measured ones on average, and mostly too low.", "formation_energies": "They are VASP's, all lowered by 0.02 eV, which is our DFT code's difference from it on single points at a charge of +1, each with its own elements. That is because VASP's PAW files here are lighter."}, "values": {"host_band_gap_in_HSE06_eV": 3.06, "stable_charges": [1, -1], "further_charges_may_be_stable": true, "transition_levels": [{"charges": "+1/-1", "above_valence_band_eV": 2.04, "below_conduction_band_eV": 1.02}], "formation_energy_with_fermi_level_at_valence_band_top_eV": {"+1": -0.62, "0": 1.52, "-1": 3.46}, "formation_energy_with_fermi_level_in_mid_gap_eV": 0.91, "growth_for_these_energies": {"favours_the_defect": "most", "chemical_potentials_from_elements_at_0_K_eV": {"In": -0.59, "Pb": 0.0}, "in_equilibrium_with": ["elemental Pb", "solid In₂O₃ from the Materials Project", "solid PbTi₃O₇ from the Materials Project"]}, "capture_of_a_carrier": {"charge_before": -1, "captures": "hole", "zero_phonon_line_eV": 1.94, "relaxation_energy_eV": 1.07, "mean_phonon_energy_meV": 35, "huang_rhys_factor": 30.4, "classical_barrier_to_nonradiative_capture_eV": 0.18, "emission_peak_if_radiative_eV": 0.87, "emission_width_at_300_K_eV": 0.59}}, "bader_charges": {"method": "Bader's partition of r²SCAN's density in our DFT code, on VASP's structures and spins, in units of e. They are usually much smaller than formal charges.", "by_the_cell's_charge": {"+1": {"guest": 2.02, "atom_that_it_replaces": 1.43, "nearest_neighbours": [{"element": "O", "count": 8, "mean_charge": -1.22, "in_the_perfect_crystal": -1.22}]}, "−1": {"guest": 0.86, "atom_that_it_replaces": 1.43, "nearest_neighbours": [{"element": "O", "count": 8, "mean_charge": -1.22, "in_the_perfect_crystal": -1.22}]}}}, "second_code": {"method": "Our DFT code repeated the stable states in r²SCAN as single points on VASP's structures and spins, with its own PAW files and its own energies of the elements. It then searched each for a lower electronic state, with the spin free and the atoms held. The structures, the band edges, any change in a larger supercell and any hydrogen-like estimate are taken from the first calculation, so those aren't checked.", "levels_above_valence_band": {"(+1/−1)": {"VASP_eV": 2.04, "dft_eV": 2.04, "difference_as_percent_of_the_gap": 0.0}}, "formation_energy_from_the_elements_in_mid_gap": {"VASP_eV": 0.34, "dft_eV": 0.32, "difference_as_percent": -6.5}, "search_by_charge": {"+1": "It found no state more than 0.05 eV lower.", "−1": "It found no state more than 0.05 eV lower."}}}, "HSE06": {"method": {"name": "HSE06 supercell at one k-point, with the atoms relaxed from where r²SCAN left them after a search in PBEsol, and corrected for its size, with r²SCAN's changes of energy in a larger supercell of 115 atoms", "program": "Our DFT code, after the semilocal runs in VASP 6.6.1, with our own scripts for the search, the relaxations and the size correction", "known_error": "As it's run here, 22 levels of single acceptors were 0.12 eV from measured ones on average, or 29% of their mean depth. It gave no value for 2 more, which may be the harder ones. The tests of the method as it's run here weren't blind: the calculation, and our rules for which values count, were refined after results on those cases had been seen, though nothing was fitted to them."}, "values": {"host_band_gap_eV": 3.12, "stable_charges": [1, -1], "further_charges_may_be_stable": true, "transition_levels": [{"charges": "+1/-1", "above_valence_band_eV": 2.06, "below_conduction_band_eV": 1.06}]}}, "DD-RSH-CAM": {"method": {"name": "DD-RSH-CAM supercell at one k-point, with the atoms relaxed from where r²SCAN left them after a search in PBEsol, and corrected for its size, with r²SCAN's changes of energy in a larger supercell of 115 atoms", "program": "Our DFT code, after the semilocal runs in VASP 6.6.1, with our own scripts for the search, the relaxations and the size correction", "known_error": "As it's run here, 20 levels of single acceptors were 0.53 eV from measured ones on average, or 122% of their mean depth, and mostly too deep. We count that as a miss. It gave no value for 4 more, which may be the harder ones. The tests of the method as it's run here weren't blind: the calculation, and our rules for which values count, were refined after results on those cases had been seen, though nothing was fitted to them."}, "values": {"host_band_gap_eV": 3.86, "stable_charges": [1, -1], "further_charges_may_be_stable": true, "transition_levels": [{"charges": "+1/-1", "above_valence_band_eV": 2.35, "below_conduction_band_eV": 1.51}]}}}, "agreement": "The functionals r²SCAN, HSE06 and DD-RSH-CAM agree that this defect can turn positive (a donor level) or negative (an acceptor level), and that it is stable at a charge of +1 and −1. A level counts here however deep it is, and needn't dope the crystal. Further charges may be stable in each. The one level that can be compared is (+1/−1): r²SCAN, HSE06 and DD-RSH-CAM put it 67%, 66% and 61% of the way up their gaps, and differ by 6% of the gap. These results aren't independent: the hybrids start from r²SCAN's structures and spins, or from each other's, and try no other charge, and r²SCAN takes HSE06's band edges.", "formation_energy_from_the_elements_in_mid_gap": {"about": "The guest comes from its element at 0 K, and any atom that it replaces returns to its own, so no compound limits their chemical potentials. The Fermi level is in the middle of HSE06's gap, and each method has its own lowest charge there. The elements have r²SCAN's structures and magnetic orders in each method, but for weak moments and moves worth under 0.05 eV, and any change that r²SCAN found in a larger supercell is added in each. Unless it's noted otherwise, the r²SCAN and rev-vdW-DF2 values are VASP's, shifted by our DFT code's difference from it on single points in r²SCAN. The HSE06 value comes from the same code and supercells as its levels, with no dispersion forces. The rev-vdW-DF2 value comes from single points in VASP on r²SCAN's structures and spins, at each charge within 0.5 eV of the lowest in r²SCAN. HSE06's and rev-vdW-DF2's formation energies haven't been checked against measurements.", "r²SCAN": {"program": "VASP, shifted towards our DFT code", "charge": 1, "energy_eV": 0.32}, "HSE06": {"program": "our DFT code", "charge": 1, "energy_eV": 0.32, "by_charge_with_fermi_level_at_valence_band_top_eV": {"+1": -1.24, "−1": 2.88}}, "rev-vdW-DF2": {"program": "VASP, shifted towards our DFT code", "charge": 1, "energy_eV": 0.69}, "agreement": {"on_the_sign": "they agree", "spread_eV": 0.37, "spread_as_percent_of_the_mean_size": 83}}, "explaining_quantities": {"about": "These are for the first supercell, and the charges that came out stable, except those whose energy is only an estimate. Each functional relaxes from the last one's structure, and stops once it's predicted to gain under 8 meV more (16 in r²SCAN, after its first step), so distances may be a few hundredths of an Å off its own minimum, or still the last one's. One k-point can split bonds that should be equal, by as much as 6% for a soft centre in a narrow gap, and so a splitting of that size doesn't show a real distortion. A guest's move off its site may be false too. Orbitals are Kohn–Sham ones at the supercell's one k-point, which misses the band edges, and count from that functional's own valence-band top with no correction for the cell's charge, so they aren't transition levels. The nearest atoms needn't all be bonded.", "host_band_edges_on_r²SCAN's_structure_with_the_mean_potentials_aligned": {"r²SCAN": {"valence_band_top_eV": 0.0, "conduction_band_bottom_eV": 2.14}, "HSE06": {"valence_band_top_eV": -0.37, "conduction_band_bottom_eV": 2.69}}, "host_static_permittivity_in_r²SCAN_principal_values": [16.8, 52.2, 52.2], "r²SCAN": {"moments_and_shares": "within VASP's atomic spheres", "nearest_atoms_of_the_replaced_atom_Å": {"O": [2.48, 2.49, 2.49, 2.49, 2.8, 2.8, 2.81, 2.81]}, "by_charge": {"+1": {"nearest_atoms_Å": {"O": [2.31, 2.31, 2.32, 2.33, 2.37, 2.4, 2.43, 2.45]}, "guest_off_its_site_Å": 0.2, "largest_move_of_a_host_atom_Å": 0.55, "the_cell's_moment_μB": 0, "highest_filled_orbital": {"eV": -0.61, "percent_on_the_guest": 0}, "lowest_empty_orbital": {"eV": 2.08, "percent_on_the_guest": 0}}, "-1": {"no_atom_moved_in_this_functional": true, "nearest_atoms_Å": {"O": [2.59, 2.6, 2.61, 2.61, 2.88, 2.89, 2.9, 2.9]}, "guest_off_its_site_Å": 0.08, "largest_move_of_a_host_atom_Å": 0.12, "the_cell's_moment_μB": 0, "highest_filled_orbital": {"eV": 0.9, "percent_on_the_guest": 53}, "lowest_empty_orbital": {"eV": 2.13, "percent_on_the_guest": 0}}}}, "HSE06": {"moments_and_shares": "Hirshfeld's and Voronoi's, in our DFT code", "nearest_atoms_of_the_replaced_atom_Å": {"O": [2.46, 2.46, 2.46, 2.46, 2.82, 2.82, 2.82, 2.82]}, "by_charge": {"+1": {"nearest_atoms_Å": {"O": [2.27, 2.28, 2.29, 2.3, 2.4, 2.43, 2.46, 2.48]}, "guest_off_its_site_Å": 0.2, "largest_move_of_a_host_atom_Å": 0.55, "the_cell's_moment_μB": 0, "highest_filled_orbital": {"eV": -0.64, "percent_on_the_guest": 0}, "lowest_empty_orbital": {"eV": 3.11, "percent_on_the_guest": 0}}, "-1": {"no_atom_moved_in_this_functional": true, "nearest_atoms_Å": {"O": [2.57, 2.58, 2.58, 2.58, 2.9, 2.9, 2.92, 2.92]}, "guest_off_its_site_Å": 0.08, "largest_move_of_a_host_atom_Å": 0.12, "the_cell's_moment_μB": 0, "highest_filled_orbital": {"eV": 1.03, "percent_on_the_guest": 50}, "lowest_empty_orbital": {"eV": 3.13, "percent_on_the_guest": 0}}}}, "DD-RSH-CAM": {"moments_and_shares": "Hirshfeld's and Voronoi's, in our DFT code", "nearest_atoms_of_the_replaced_atom_Å": {"O": [2.45, 2.45, 2.45, 2.45, 2.83, 2.83, 2.83, 2.83]}, "by_charge": {"+1": {"nearest_atoms_Å": {"O": [2.25, 2.26, 2.28, 2.28, 2.41, 2.45, 2.47, 2.5]}, "guest_off_its_site_Å": 0.21, "largest_move_of_a_host_atom_Å": 0.55, "the_cell's_moment_μB": 0, "highest_filled_orbital": {"eV": -0.65, "percent_on_the_guest": 0}, "lowest_empty_orbital": {"eV": 3.85, "percent_on_the_guest": 2}}, "-1": {"nearest_atoms_Å": {"O": [2.57, 2.58, 2.58, 2.58, 2.91, 2.92, 2.92, 2.93]}, "guest_off_its_site_Å": 0.09, "largest_move_of_a_host_atom_Å": 0.12, "the_cell's_moment_μB": 0, "highest_filled_orbital": {"eV": 1.05, "percent_on_the_guest": 52}, "lowest_empty_orbital": {"eV": 3.85, "percent_on_the_guest": 0}}}}}, "structure": {"host": {"relaxed_in": "r²SCAN", "relaxed_by": "our DFT code", "cell": {"a": 3.842, "c": 4.483}, "sites": [["Pb", "1a", 0, 0, 0], ["Ti", "1b", 0.5, 0.5, 0.4515], ["O", "1b", 0.5, 0.5, 0.8398], ["O", "2c", 0.5, 0, 0.3487]], "starting_structure": "a measured one from the Crystallography Open Database"}, "defect_in_r²SCAN": {"supercell_vectors_Å": [[7.685, -3.842, 4.483], [3.842, 7.685, -4.483], [-3.842, 7.685, 4.483]], "the_16_nearest_atoms_from_the_guest_by_charge_Å": {"+1": [["O", -1.85, 0.01, 1.37], ["O", 1.86, -0.01, 1.38], ["O", -0.01, 1.88, 1.36], ["O", 0.0, -1.87, 1.39], ["O", -1.52, -1.53, -0.99], ["O", 1.56, 1.56, -0.95], ["O", 1.58, -1.57, -0.96], ["O", -1.56, 1.6, -0.98], ["Ti", 1.92, 1.92, 1.85], ["Ti", -1.91, -1.92, 1.9], ["Ti", -1.91, 1.94, 1.87], ["Ti", 1.93, -1.91, 1.89], ["Ti", -1.83, -1.82, -2.72], ["Pb", -3.75, 0.0, -0.21], ["Ti", 1.87, 1.87, -2.67], ["Ti", 1.87, -1.83, -2.7]], "-1": [["O", 0.0, 1.95, 1.71], ["O", 1.95, 0.0, 1.72], ["O", -1.96, 0.0, 1.71], ["O", 0.0, -1.96, 1.72], ["O", -2.0, 1.99, -0.6], ["O", -1.99, -2.0, -0.6], ["O", 2.01, -2.0, -0.62], ["O", 2.01, 2.0, -0.61], ["O", -1.94, -0.01, -2.8], ["O", -0.01, 1.93, -2.81], ["O", 0.0, -1.94, -2.8], ["O", 1.94, 0.0, -2.82], ["Ti", -1.91, -1.91, 2.12], ["Ti", -1.91, 1.91, 2.12], ["Ti", 1.91, 1.91, 2.13], ["Ti", 1.91, -1.91, 2.13]]}}}, "notes": {"on all the methods": ["Charges from +1 to −1 were calculated, in a supercell of 60 atoms whose images lie 9.7 Å apart. There, at one mean-value k-point, away from Γ, VASP relaxed 25 defect structures with PBEsol, and then, with r²SCAN, the best at each charge that the defect held. A relaxation stops, often at its first step in the second functional, once it is predicted to gain under 4 meV more in the first or 8 meV in the second (16 after its first step), and that gain is counted. One that runs out of steps may have up to 50 meV left. The size correction (after Kumagai and Oba) uses a static permittivity of 17 to 52 by axis. Of the structures in PBEsol, 12 began from random distortions, at charges of +1, 0 and −1. Where PBEsol left other forms near the best there, the lowest few were relaxed in r²SCAN too. Last, two in PBEsol began from the best structure of a nearby charge. That stage found no clearly lower state that is counted.", "Only the nearest neighbours are listed, so longer bonds may be left out.", "Every value leaves out spin–orbit coupling, which in r²SCAN narrows the host's gap by 0.02 eV (1%).", "The host was relaxed with its symmetry kept. On a coarser k-mesh that both codes took, VASP's gap with the supercell's PAW files differs from our DFT code's in HSE06 by −0.065 eV (−2.1%), and in DD-RSH-CAM by −0.062 eV (−1.7%). The conduction-band bottom is set by our DFT code's gap, so depths below it from VASP's cells would change by as much against VASP's own.", "DD-RSH-CAM's share of exact exchange comes from the electronic permittivity in r²SCAN, and wasn't made self-consistent. Fitted to the screening in the random-phase approximation on r²SCAN's bands, its inverse range is 1.40 Å⁻¹.", "The search can still miss a lower structure. In 91 settled defects of a random sample, twelve further random starting structures at each charge that they held lowered the least energy at some Fermi level by over 0.1 eV in 11, in r²SCAN's first supercell. The median of those falls was 0.4 eV (17% of the gap), and the largest 1.9 eV. Counting unstable charges too, 27 of 424 states fell by over 0.1 eV. This record's values include no such further random structures.", "To scale any error here, 0.1 eV is 3.3% of this crystal's gap in HSE06. The tests and other runs of ours that the methods' notes cite mostly used earlier builds of the programs."], "on r²SCAN": ["Aligned by the mean electrostatic potential, HSE06's valence-band top lies 0.37 eV below r²SCAN's, and its conduction-band bottom 0.55 eV above r²SCAN's, whose gap is 2.14 eV with the supercell's settings. Unless it is said below, a deep level stays put while those edges move, so its depth changes by that edge's shift.", "With r²SCAN, VASP also relaxed the states that are stable or nearly so in a larger supercell, of 115 atoms whose images lie 12.2 Å apart, and corrected them likewise. That changed their energies by −0.13 eV at +1, −0.02 eV at 0 and 0.00 eV at −1. The results include those changes, while the structures and the relaxation that follows a capture are the first cell's. Any other charge takes the change of the nearest one that was repeated. Counting from the valence-band top, the first cell alone gave (+1/−1) at 1.97 eV. A still larger cell might move the formation energy by up to as much again, either way.", "The level (+1/−1) takes more than one electron at once, but there the charge 0 lies 0.10 eV higher, so near that a negative U isn't shown.", "At a charge of −1, it has 8 O at 2.59 to 2.90 Å, where Pb had 8 O at 2.48 to 2.81 Å. At a charge of +1, it has 8 O at 2.31 to 2.45 Å, where Pb had 8 O at 2.48 to 2.81 Å.", "At a charge of −1 the defect can capture a hole from the valence-band top, which frees 1.94 eV. The atoms then move, by 4.2 amu^½ Å in mass-weighted distance, and give 1.07 eV to phonons, so the emission peaks at 0.87 eV. Of that relaxation, 0.29 eV is the correction for the cell's size, mostly for the ions' polarisation beyond it. The motion and its forces are only those within the cell. By the forces that set off that motion, the phonons' mean energy is 35 meV, and so the Huang–Rhys factor is 30. That makes the band 0.46 eV wide at half its height in the cold, and 0.59 eV at 300 K. The two states' parabolas cross 0.18 eV up, which is the classical barrier to capture without light. Any error in HSE06's gap passes into these energies. This capture is at the level (0/−1), 1.94 eV above the valence-band top and 1.12 eV below the conduction-band bottom. That isn't among the levels above, since the state at a charge of 0 misses being stable by 0.10 eV where it comes nearest. In that state, with one unpaired electron and 57% of the atoms' spin on one In, it has 8 O at 2.30 to 2.86 Å, where Pb had 8 O at 2.48 to 2.81 Å, and lies 0.3 Å off the site. Stiff modes rule the phonons' mean energy, so the Huang–Rhys factor is a lower bound. In our tests of an earlier version of this method in GaN, emission peaks were 0.15 to 0.9 eV too low, or 4 to 26% of its gap.", "O₂ is taken as no richer than at 1000 K and 1 bar, and all else is at 0 K. With the Fermi level less than 0.62 eV above the valence-band top its energy is below zero, so it would form until it had pushed the Fermi level back.", "In such a compound of Pb and Ti, HSE06's gap may be too wide as well as too narrow, and the levels' depths err with it. The edges' error also passes into the formation energies of charged states, and of those with a shallow or localised carrier.", "The chemical potentials rest on energies at 0 K in r²SCAN, by our DFT code, of the elements, the host and any competing phases, each relaxed within its symmetry and searched for lower magnetic states in small cells. Those phases were picked from lists of known and predicted crystals by earlier calculations and learned potentials' estimates, so one may have been missed. Unmeasured cells that seem to be only the host with a little of the guest weren't counted."], "on HSE06": ["Our DFT code then relaxed the perfect cell and three of the defect's structures in HSE06, on the same lattice. The perfect cell's atoms moved by up to 0.04 Å, which gained 0.22 eV, and the defect's structures were given the same moves beforehand. The valence-band top and the gap of 3.12 eV are HSE06's by our DFT code for the crystal's own cell, whose atoms were relaxed likewise, but on a k-mesh and with its symmetry kept. That widened the gap by 0.06 eV.", "At each structure's end our DFT code searched for a lower electronic state, with the net spin free. The atoms were held in that search, so it can miss a state that is lower only once they have moved. For the states that count it found none more than 0.03 eV lower.", "With r²SCAN, VASP also relaxed the states that are stable or nearly so in a larger supercell, of 115 atoms whose images lie 12.2 Å apart, and corrected them likewise. That changed their energies by −0.13 eV at +1, −0.02 eV at 0 and 0.00 eV at −1. HSE06 wasn't run in that cell, and its energies at those charges are given the same changes. Any other charge takes the change of the nearest one that was repeated.", "As the Fermi level rises through the gap, the defect's charge goes from +1 to −1. (+1/−1) lies 2.06 eV above the valence-band top and 1.06 eV below the conduction-band bottom. It takes more than one electron at once, but there the charge 0 lies 0.08 eV higher, so near that a negative U isn't shown.", "Counting from the valence-band top, the study from r²SCAN's energies, in HSE06's gap of 3.06 eV on r²SCAN's structure, has (+1/−1) at 2.04 eV.", "At a charge of −1, it has 8 O at 2.57 to 2.92 Å, where Pb had 8 O at 2.45 to 2.83 Å. At a charge of +1, it has 8 O at 2.27 to 2.48 Å, where Pb had 8 O at 2.45 to 2.83 Å.", "The defect's own relaxation in HSE06 gained 0.01 eV at +1, 0.01 eV at 0 and 0.00 eV at −1.", "The following capture's numbers are only for information, and aren't settled, since one of its two states isn't counted as stable. At a charge of −1 the defect can capture a hole from the valence-band top, which frees 1.98 eV. The atoms then move, by 4.1 amu^½ Å in mass-weighted distance, and give 1.12 eV to phonons, so the emission peaks at 0.85 eV. Of that relaxation, 0.30 eV is the correction for the cell's size, mostly for the ions' polarisation beyond it. The motion and its forces are only those within the cell. By the forces that set off that motion, the phonons' mean energy is 37 meV, and so the Huang–Rhys factor is 30. That makes the band 0.48 eV wide at half its height in the cold, and 0.61 eV at 300 K. The two states' parabolas cross 0.16 eV up, which is the classical barrier to capture without light. Any error in HSE06's gap passes into these energies. This capture is at the level (0/−1), 1.98 eV above the valence-band top and 1.14 eV below the conduction-band bottom. That isn't among the levels above, since the state at a charge of 0 misses being stable by 0.08 eV where it comes nearest. In that state, with one unpaired electron and 55% of the atoms' spin on one In, it has 8 O at 2.28 to 2.89 Å, where Pb had 8 O at 2.45 to 2.83 Å, and lies 0.3 Å off the site.", "In such a compound of Pb and Ti, HSE06's gap may be too wide as well as too narrow, and the levels' depths err with it."], "on DD-RSH-CAM": ["Our DFT code then relaxed the perfect cell and three of the defect's structures in DD-RSH-CAM, on the same lattice. The perfect cell's atoms moved by up to 0.05 Å, which gained 0.43 eV, and the defect's structures were given the same moves beforehand. The valence-band top and the gap of 3.86 eV are DD-RSH-CAM's by our DFT code for the crystal's own cell, whose atoms were relaxed likewise, but on a k-mesh and with its symmetry kept. That widened the gap by 0.10 eV. DD-RSH-CAM's share of exact exchange falls from 100% at short range to 17% at long range, which is the inverse of the crystal's electronic permittivity, and is half way between at 0.3 Å. Where a band edge is made of d levels whose shell isn't full, DD-RSH-CAM's gap can be far too wide: by 1 to 3 eV in the monoxides from MnO to NiO (Liu et al., 2020, J. Phys.: Condens. Matter 32, 015502). In our tests it is 0.7 eV too wide in TiO₂, whose shell is empty, and in LiCoO₂, whose cobalt has no moment, it is 6.5 eV where HSE06 gives 4.2.", "At each structure's end our DFT code searched for a lower electronic state, with the net spin free. The atoms were held in that search, so it can miss a state that is lower only once they have moved. For the states that count it found none more than 0.03 eV lower.", "With r²SCAN, VASP also relaxed the states that are stable or nearly so in a larger supercell, of 115 atoms whose images lie 12.2 Å apart, and corrected them likewise. That changed their energies by −0.13 eV at +1, −0.02 eV at 0 and 0.00 eV at −1. DD-RSH-CAM wasn't run in that cell, and its energies at those charges are given the same changes. Any other charge takes the change of the nearest one that was repeated.", "As the Fermi level rises through the gap, the defect's charge goes from +1 to −1. (+1/−1) lies 2.35 eV above the valence-band top and 1.51 eV below the conduction-band bottom. It takes more than one electron at once, but there the charge 0 lies 0.07 eV higher, so near that a negative U isn't shown.", "Counting from the valence-band top, the study from r²SCAN's energies, in HSE06's gap of 3.1 eV, has (+1/−1) at 2.04 eV. That puts (+1/−1) 1.02 eV below HSE06's conduction-band bottom.", "At a charge of −1, it has 8 O at 2.57 to 2.93 Å, where Pb had 8 O at 2.44 to 2.84 Å. At a charge of +1, it has 8 O at 2.25 to 2.50 Å, where Pb had 8 O at 2.44 to 2.84 Å.", "The defect's own relaxation in DD-RSH-CAM gained 0.03 eV at +1, 0.01 eV at 0 and 0.00 eV at −1.", "The following capture's numbers are only for information, and aren't settled, since one of its two states isn't counted as stable. At a charge of −1 the defect can capture a hole from the valence-band top, which frees 2.28 eV. The atoms then move, by 4.3 amu^½ Å in mass-weighted distance, and give 1.26 eV to phonons, so the emission peaks at 1.03 eV. Of that relaxation, 0.31 eV is the correction for the cell's size, mostly for the ions' polarisation beyond it. The motion and its forces are only those within the cell. By the forces that set off that motion, the phonons' mean energy is 40 meV, and so the Huang–Rhys factor is 31. That makes the band 0.53 eV wide at half its height in the cold, and 0.66 eV at 300 K. The two states' parabolas cross 0.21 eV up, which is the classical barrier to capture without light. Any error in DD-RSH-CAM's gap passes into these energies. This capture is at the level (0/−1), 2.28 eV above the valence-band top and 1.58 eV below the conduction-band bottom. That isn't among the levels above, since the state at a charge of 0 misses being stable by 0.07 eV where it comes nearest. In that state, with one unpaired electron and 55% of the atoms' spin on one In, it has 8 O at 2.26 to 2.92 Å, where Pb had 8 O at 2.44 to 2.84 Å, and lies 0.3 Å off the site."]}, "run_times": ["HSE06 single point, with a search for lower states, in our DFT code, 2 runs (60 atoms): 343 to 396 s each on 8 vCPUs (AMD EPYC, Intel Xeon).", "HSE06 relaxation, with a search for lower states, in our DFT code, 4 runs (60 atoms): 192 to 713 s each on 8 vCPUs (AMD EPYC, Intel Xeon).", "HSE06 band edges of the host in our DFT code (5 atoms): 8 s on 16 vCPUs (AMD EPYC).", "HSE06 relaxation of the host's own cell in our DFT code (5 atoms): 46 s on 8 vCPUs (Intel Xeon).", "HSE06 band edges of the host in our DFT code (5 atoms): 23 s on 8 vCPUs (Intel Xeon).", "DD-RSH-CAM single point, with a search for lower states, in our DFT code, 2 runs (60 atoms): 433 to 1,096 s each on 8 vCPUs (AMD EPYC, Intel Xeon).", "DD-RSH-CAM relaxation, with a search for lower states, in our DFT code, 4 runs (60 atoms): 430 to 1,266 s each on 8 vCPUs (AMD EPYC, Intel Xeon).", "DD-RSH-CAM band edges of the host in our DFT code (5 atoms): 13 s on 16 vCPUs (AMD EPYC).", "DD-RSH-CAM relaxation of the host's own cell in our DFT code (5 atoms): 74 s on 8 vCPUs (Intel Xeon).", "DD-RSH-CAM band edges of the host in our DFT code (5 atoms): 29 s on 8 vCPUs (AMD EPYC).", "HSE06 single point of a reference in our DFT code, 2 runs (1 atoms): 18 to 26 s each on 8 vCPUs (AMD EPYC).", "r²SCAN single point, with a search for lower states, in our DFT code, 3 runs (60 atoms): 57 to 78 s each on 8 vCPUs (Intel Xeon).", "r²SCAN single point of a reference in our DFT code, 2 runs (1 atoms): 4 s each on 8 vCPUs (AMD EPYC)."]}